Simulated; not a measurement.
{"formula": "CsRb2K(TeO3)2", "space_group": "P321", "property": "band gap under pressure", "method": {"name": "r²SCAN, from cells of slightly less and more volume with the shape and atoms relaxed, at 0 K", "program": "dft", "known_error": "In our tests of r²SCAN on nine mostly stiff crystals without moments, the gap's dE/d ln V was on average 1.0 eV from the measured one and its dE/dP 7 meV per GPa, though a soft crystal's error per GPa can be many times that."}, "notes": ["The slopes leave out spin–orbit coupling, which can change them.", "The remaining notes are on the crystal's structure and ground state.", "The gap in r²SCAN is typically 20 to 30% too narrow, by our tests."], "caution": "Some of these results are doubtful; see the notes after them.", "structure": {"cell": {"a": 6.497, "c": 7.763}, "sites": [["Cs", "1a", 0, 0, 0], ["Rb", "2d", "1/3", "2/3", 0.3692], ["K", "1b", 0, 0, 0.5], ["Te", "2d", "1/3", "2/3", 0.822], ["O", "6g", 0.1361, 0.7566, 0.7131]], "relaxed_in": "r²SCAN", "starting_structure": "a calculated one from the Open Quantum Materials Database"}, "values": {"gap_slope_with_pressure_meV_per_GPa": -20.8, "gap_slope_with_log_volume_eV": 0.47, "least_direct_gap_slope_with_log_volume_eV": 0.41, "hydrostatic_bulk_modulus_GPa": 22.7}, "ground_state": {"method": "r²SCAN", "program": "dft", "energy_above_hull_meV_per_atom": 11, "band_gap_eV": 3.84, "band_gap_with_spin_orbit_eV": 3.84, "magnetic_order": "none"}, "notes_on_the_results": {"notes": ["With 2% less and more volume (steps of 0.02 in ln V), and the shape and atoms relaxed, the pressure changes by +0.48 and −0.43 GPa, which is a bulk modulus of 22.7 GPa. Each 1% of volume changes a by 0.24% and c by 0.52%.", "The r²SCAN gap changes by −10 meV when squeezed and by +9 meV when stretched, so dE/d ln V is 0.47 eV and dE/dP is −20.8 meV per GPa.", "The least direct gap changes by −9 meV when squeezed and by +7 meV when stretched, so its dE/d ln V is 0.41 eV and its dE/dP is −18.2 meV per GPa.", "A slope of under 1 eV in the volume is within the method's error, so even its sign is unsure."]}, "run_times": {"this_property": ["r²SCAN relaxation in a fixed cell, 5 runs (12 atoms, 144 k-points): from 9 s (1 step) to 27 s (5 steps) on 16 vCPUs (Intel Xeon), summing to 76 s.", "r²SCAN single point with band energies, 3 runs (12 atoms, 36 k-points, bands at 37 k-points): 22 to 30 s each on 4 vCPUs (Intel Xeon), summing to 78 s.", "Together these used 25 vCPU-minutes."]}}